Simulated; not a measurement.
{"formula": "ScHfRuRh", "space_group": "F-43m", "property": "optical response and colour of a metal", "method": {"name": "r²SCAN", "program": "dft", "known_error": "In our tests on 21 metals, its reflectance near 633 nm missed the measured one by 4 percentage points in the median, but by 19 to 28 in copper, TiN and AuAl₂, and in an earlier test by 38 in VN."}, "notes": ["The spectrum is that of independent particles, without local fields or spin–orbit coupling. The free electrons' damping isn't calculated, but taken as 0.1 eV. The transitions between bands are smeared by 0.1 eV, and their lifetimes, which would smooth peaks and dips, are left out.", "A reflectance is a flat surface's at normal incidence, and the colour is that of its mirror reflection in daylight. They and ε are means over polarisations. The film is free-standing and has that mean ε, and the sunlight is AM1.5G. The sphere is far smaller than the wavelength, and a value for a range is a mean over photon energy. The dip is the lowest clear local minimum from 390 to 750 nm, and its place is only rough.", "The lowest plasmon is taken as the first energy at which ε₁ rises through zero with an ε₂ under 2, or under 5 if that zero is sharp. The strongest peak of energy loss can lie far higher. Over 8 eV ε₁ often grazes zero, so the plasmon can be many eV wide, and another zero could have counted. Its energy hasn't been tested against measurement."], "structure": {"cell": {"a": 6.438}, "sites": [["Sc", "4a", 0, 0, 0], ["Hf", "4b", 0.5, 0.5, 0.5], ["Ru", "4c", 0.25, 0.25, 0.25], ["Rh", "4d", 0.75, 0.75, 0.75]], "relaxed_in": "r²SCAN", "starting_structure": "a calculated one from the Alexandria database"}, "values": {"unscreened_plasma_energy_of_free_electrons_eV": 3.72, "lowest_plasmon_eV": 12.11, "interband_onset_eV": null, "reflectance_percent": {"450 nm": 38, "550 nm": 45, "633 nm": 49, "650 nm": 52}, "permittivity_at_633_nm": {"ε1": -1.4, "ε2": 13}, "dip_in_reflectance": {"wavelength_nm": 420, "reflectance_percent": 36}, "interband_ε2": {"0.5 eV": 56, "0.75 eV": 59, "1 eV": 47, "1.25 eV": 38, "1.5 eV": 26, "2 eV": 13, "3 eV": 10, "5 eV": 16}, "plasmonic_quality_−ε1/ε2_at_633_nm": 0.1, "colour_CIELAB": {"L*": 73, "a*": 0, "b*": 8, "C*": 8}, "sunlight_absorbed_by_an_opaque_piece_percent": 44, "daylight_through_a_10_nm_film_percent": 33, "absorption_of_a_small_sphere_in_water_um2_per_um3": {"400 to 700 nm": 16, "700 to 1350 nm": 4.9}, "mean_interband_ε2_from_800_to_2500_nm": 45}, "ground_state": {"method": "r²SCAN", "program": "dft", "energy_above_hull_meV_per_atom": 43, "magnetic_order": "none"}, "notes_on_the_results": {"notes": ["The mean ε₁ first rises through zero at 0.53 eV, but with an ε₂ of 65 that is too damped to count as a plasmon. The lowest zero that is sharp, or has little loss, is the plasmon at 12.11 eV.", "Up to 8 eV, the mean ε₂ of the transitions between bands has a local peak of 21 at 4.2 eV. It is already over 1 at 0.3 eV, the lowest energy that is looked at, so no onset is given. A clear window, in which it stays under 1 just above the plasmon, is looked for only where the plasmon lies under 5 eV.", "Between 0.5 and 5 eV, a small sphere of it in water absorbs with its most prominent peak at 2.63 eV, where its cross-section for each volume is 19 μm² per μm³ and ε is 3.2 + 11i. By 5 eV that cross-section has risen further, to 34. The sphere's plasmon needs ε₁ near −3.5 and a small ε₂."]}, "run_times": {"this_property": ["r²SCAN single point with independent-particle optics (4 atoms, 1,024 k-points, 78 bands, k·p interpolation between the k-points): 56 s on 4 vCPUs (Intel Xeon)."]}}